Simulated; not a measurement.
{"formula": "Ti5Ir6In", "space_group": "Cmmm", "property": "relaxed structure and formation energy", "method": {"name": "r²SCAN", "program": "our DFT code", "known_error": "On alloys and other crystals with few anions or none in our tests, it missed measured formation enthalpies by 0.05 eV per atom and volumes by 1.5% on average. Its competing phases and elements may have used any of our builds. Put on one zero, their energies agreed within 0.13 meV per atom in nine of ten, but about one magnetic run in fifty ended in another state."}, "notes": ["A learned potential took the relaxation's first steps, and DFT finished it. No distortion of lower symmetry was looked for, except any that an order of spins or orbitals brings, so the crystal may be unstable against one.", "The values with spin–orbit coupling rest on a further run, with no atom moved. All the others leave it out. In our tests on six compounds, our DFT code and VASP differed by 0.01 eV per atom on average in the coupling's effect on the formation energy.", "The hull is built from a list of measured and predicted phases of these elements, in the same method. Most of those were relaxed by a learned potential and then loosely by DFT, which in a few left the potential's cell as it was.", "In our tests the cohesive energies of 22 transition metals missed by 0.4 eV per atom on average, and a compound carries its elements' errors in proportion.", "The states at the Fermi level are averaged over about 0.1 eV.", "A label such as Ti1 counts that element's sites, in the structure's order.", "The formation energy is relative to ω-Ti (lower in r²SCAN than its usual form), fcc Ir and tetragonal In.", "Our list of phases has no other structure of this formula, so none was compared."], "values": {"formation_energy_eV_per_atom": -0.842, "energy_above_hull_meV_per_atom": 37, "cohesive_energy_eV_per_atom": 6.56, "band_gap_eV": 0.0, "states_at_fermi_level_per_eV_per_atom": 0.57, "unenhanced_sommerfeld_coefficient_mJ_per_K2_per_mol_of_atoms": 1.34, "density_g_per_cm3": 13.73, "volume_Å3_per_atom": 15.19, "magnetic_order": "none", "formation_energy_with_spin_orbit_eV_per_atom": -0.83, "band_gap_with_spin_orbit_eV": 0.0, "states_at_fermi_level_with_spin_orbit_per_eV_per_atom": 0.57, "dimensions_of_bonding": 3, "is_polar": false, "nearest_neighbours_Å": {"Ti–Ir": 2.64, "Ir–In": 2.74}, "neighbours": {"Ti1": "8 Ir (4 at 2.64 and 4 at 2.78 Å) and 4 Ti at 2.98 Å [cuboctahedron]", "Ti2": "8 Ir (2 at 2.66, 2 at 2.68 and 4 at 2.74 Å) and 4 Ti (2 at 2.87 and 2 at 2.98 Å) [cuboctahedron]", "Ti3": "8 Ir (4 at 2.70, 2 at 2.71 and 2 at 2.77 Å), 2 In at 2.90 Å and 2 Ti at 3.03 Å [cuboctahedron]", "Ir1": "6 Ti (2 at 2.64, 2 at 2.68 and 2 at 2.77 Å), 2 In at 2.82 Å and 4 Ir at 2.98 Å", "Ir2": "7 Ti at 2.66 to 2.78 Å, 1 In at 2.74 Å and 4 Ir (2 at 2.87 and 2 at 2.98 Å) [cuboctahedron]", "In": "8 Ir (4 at 2.74 and 4 at 2.82 Å) and 4 Ti at 2.90 Å [cuboctahedron]"}, "lowest_mixture_of_other_formulas": [{"formula": "TiIr", "space_group": "Cmmm", "share_of_atoms": 0.417, "formation_energy_eV_per_atom": -0.957, "structure_is_from": "OQMD"}, {"formula": "Ti3Ir4", "space_group": "P-1", "share_of_atoms": 0.292, "formation_energy_eV_per_atom": -0.93, "structure_is_by_analogy": true}, {"formula": "Ti2Ir3In2", "space_group": "R-3m", "share_of_atoms": 0.292, "formation_energy_eV_per_atom": -0.716, "structure_is_by_analogy": true}], "energy_above_that_mixture_meV_per_atom": 37}, "structure": {"cell": {"a": 4.166, "b": 12.471, "c": 7.018}, "sites": [["Ti", "2a", 0, 0, 0], ["Ti", "4i", 0, 0.329, 0], ["Ti", "4j", 0, 0.3384, 0.5], ["Ir", "4l", 0, 0.5, 0.23], ["Ir", "8n", 0, 0.1707, 0.2546], ["In", "2d", 0, 0, 0.5]], "relaxed_in": "r²SCAN", "before_relaxation": {"source": "a calculated one from the Alexandria database", "space_group": "Cmmm", "cell": {"a": 4.182, "b": 12.56, "c": 7.051}, "sites": [["Ti", "2a", 0, 0, 0], ["Ti", "4i", 0, 0.329, 0], ["Ti", "4j", 0, 0.3368, 0.5], ["Ir", "4l", 0, 0.5, 0.2314], ["Ir", "8n", 0, 0.1706, 0.2541], ["In", "2d", 0, 0, 0.5]]}}, "notes_on_the_results": {"notes": ["No lower state came from starting with parallel or opposed spins."]}, "run_times": {"relaxation_and_ground_state": ["The learned potential PET-MAD, first guess at the structure, which DFT may not use (12 atoms): 14 s on 4 vCPUs (AMD EPYC).", "Our DFT code, r²SCAN single point, 8 runs (12 atoms): from 13 s (192 k-points, light settings) to 50 s (480 k-points) on 4 vCPUs (Intel Xeon), summing to 4.3 min.", "Our DFT code, r²SCAN single point, 3 runs (24 atoms, 96 k-points, spin-polarised, light settings): 30 to 57 s each on 16 vCPUs (Intel Xeon), summing to 2.0 min.", "Our DFT code, r²SCAN relaxation (12 atoms, 216 k-points, 6 steps): 19 s on 16 vCPUs (Intel Xeon).", "Our DFT code, r²SCAN single point with band energies (12 atoms, 240 k-points, bands at 208 k-points): 8 s on 16 vCPUs (AMD EPYC).", "Our DFT code, r²SCAN single point with density of states (12 atoms, 96 k-points, 768-point k-mesh for the density of states): 9 s on 16 vCPUs (Intel Xeon).", "Our DFT code, r²SCAN+SOC single point with density of states (12 atoms, 96 k-points, 768-point k-mesh for the density of states): 32 s on 16 vCPUs (Intel Xeon).", "Together these used 69 vCPU-minutes."]}}